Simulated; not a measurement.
{"formula": "UHO", "space_group": "F-43m", "property": "Bader charges", "method": {"name": "r²SCAN, with Bader's analysis of the density", "program": "our DFT code", "known_error": "In our tests on over 100 crystals, our DFT code's and VASP's mean charges of an element differed by 0.01 e in the median, and by about 0.3 e at most, in perchlorates, where our DFT code's match a calculation with all the electrons."}, "notes": ["A Bader charge is not an oxidation state: in a salt it's usually smaller, and in an alloy it also counts how the atoms share the space.", "Our own script averages the atoms' charges, and gives any maximum of the density on a bond between two like atoms of a non-metal or metalloid to those atoms.", "Electrons between the atoms, as in an electride, count as an atom's unless the density has a maximum there.", "The values leave out spin–orbit coupling.", "The remaining notes are on the crystal's structure and ground state.", "A partly filled 5f shell has several states in r²SCAN, and a calculation can end in one that is up to 0.1 eV per atom above the lowest, with another gap and another ranking of the magnetic orders. In our tests, r²SCAN's volumes for metals with moments on uranium ran from 4% too small to 7% too large.", "DFT can miss strong correlation in the 5f bands of uranium, so the real states at the Fermi level may be quite different.", "Without a U, r²SCAN can turn an insulating oxide or halide with moments into a metal.", "r²SCAN can give a metal moments that are too large, or that the real one lacks, and can choose the wrong order."], "caution": "The crystal's structure or ground state is in some doubt; see the notes after the results.", "structure": {"cell": {"a": 5.463}, "sites": [["U", "4a", 0, 0, 0], ["O", "4c", 0.25, 0.25, 0.25], ["H", "4d", 0.75, 0.75, 0.75]], "relaxed_in": "r²SCAN", "starting_structure": "a calculated one from the Alexandria database"}, "values": {"mean_charges_e": {"U": 2.07, "O": -1.39, "H": -0.68}, "mean_basin_volumes_Å3": {"U": 19.6, "O": 13.3, "H": 7.9}}, "ground_state": {"method": "r²SCAN", "program": "our DFT code", "energy_above_hull_meV_per_atom": 62, "magnetic_order": "ferromagnetic", "kind_of_order_is_decided_in_this_method": false}, "notes_on_the_results": {"notes": ["The remaining notes are on the crystal's structure and ground state.", "The ground state's moments on uranium are the spins alone, without the orbital moments that spin–orbit coupling brings. The real moments on uranium, and their order, may be quite different, and in many such metals they vanish.", "A distortion to a lower symmetry strains the crystal by up to 1.3% and shifts atoms by up to 0.02 Å, which is averaged out in the structure that is given.", "Spin–orbit coupling takes the ground state's density of states at the Fermi level from 0.49 to 0.59 per eV per atom."]}, "run_times": {"this_property": ["Our DFT code, r²SCAN single point with Bader charges (12 atoms, 588 k-points, spin-polarised): 33 s on 16 vCPUs (AMD EPYC)."]}}